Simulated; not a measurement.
{"material": "amorphous Ta₀.₈Ge₀.₂O₂.₄ on 4H-SiC", "family": "amorphous insulators on GaN and silicon carbide", "design": {"channel": "4H-SiC", "host": "Ta", "guest": "Ge", "share": 0.2, "nitrogen": 0}, "what": "one periodic stack of amorphous Ta₀.₈Ge₀.₂O₂.₄ and 4H-SiC(0001), with two interfaces", "formula": "Ta24C120Ge6H24O84Si120", "method": "Quenched from the melt with the learned potential PET-MAD, and partly relaxed in r²SCAN with the channel's inner planes held. The barriers use this stack's line-up, HSE06 edges for the channel, and dielectric-dependent PBE0 edges for the vibrating glass. The channel is two mirrored halves, whose backs are capped with hydrogen and face each other across a gap.", "check_against_measurements": {"summary": "Barriers for holes were compared with 18 photoemission values from three groups, mostly of simple oxides on GaN. A change of insulator within one group's values was 0.63 eV off, against 1.03 eV for predicting no change, but among the metal oxides alone it was hardly better than predicting no change. Barriers for electrons failed the same check (1.6 eV off, no better than no change), and oxynitrides, the interface's own dipole and the other properties are unchecked.", "properties": {"barrier for holes": {"bar": "missed, with an error in a change of 0.63 eV, where 0.5 was allowed and predicting no change gives 1.03", "least_change_taken_as_resolved": "0.65 eV"}}, "failed": {"barrier for electrons": "an error in a change of 1.63 eV, against a bar of 0.50 and 1.60 for predicting no change"}}, "known_limit": "Against 12 measured cases on GaN and SiC, ten of this method's conduction edges were within about 0.8 eV, as often high as low. MgO's was about 3 eV too low, and that of an oxide of Al and Ti 1.5 eV too high. So a change in the barrier for electrons between insulators was no better than predicting none.", "caveats": ["By our own rule, a cell is partly crystallised if its cations' strongest Bragg peak is over half a perfect crystal's. Glassy ones have 0.15 to 0.4 of it, and some lie between.", "The hybrid's gaps of these glasses can miss those of real films by about 2 eV either way. Silica's is 9.9 eV against a measured 8.9 (Afanas'ev and Stesmans, 2000), and MgO's barriers on GaN are 2.3 eV for holes and 0.1 for electrons, against a measured 1.2 and 2.8 (Supardan and colleagues, 2019)."], "quench_ps": 14.1, "partly_crystallised": false, "strongest_bragg_peak_of_the_cations": 0.263, "barriers_ev": {"electrons": 1.133, "holes": 1.519}, "r2scan_gap_at_one_k_point_ev": 0.014, "largest_force_left_ev_angstrom": 0.088, "structure_from_learned_potential": {"lattice_angstrom": [[9.228, 5.328, 0.0], [-9.228, 5.328, 0.0], [0.0, 0.0, 46.525]], "sites_fractional": [["Si", 0.0043, 0.503, 0.5884], ["Si", 0.1678, 0.8354, 0.5887], ["Si", 0.0029, 0.0051, 0.5896], ["Si", 0.166, 0.3337, 0.5889], ["Si", 0.3336, 0.6724, 0.5888], ["Si", 0.3319, 0.1711, 0.5897], ["Si", 0.5012, 0.5093, 0.5905], ["Si", 0.6647, 0.8369, 0.5888], ["Si", 0.5047, 0.0094, 0.5895], ["Si", 0.669, 0.3382, 0.5892], ["Si", 0.8382, 0.6758, 0.5911], ["Si", 0.8335, 0.173, 0.5893], ["C", 0.1675, 0.6698, 0.5743], ["C", 0.3348, 0.0049, 0.5761], ["C", 0.1672, 0.1697, 0.5747], ["C", 0.3325, 0.5031, 0.5759], ["C", 0.4998, 0.839, 0.5752], ["C", 0.5003, 0.3391, 0.5767], ["C", 0.6698, 0.6713, 0.5758], ["C", 0.8342, 0.0044, 0.5764], ["C", 0.6693, 0.1723, 0.5744], ["C", 0.8368, 0.507, 0.5765], ["C", 0.0021, 0.8383, 0.5756], ["C", 0.001, 0.3353, 0.5748], ["Si", 0.1668, 0.667, 0.5347], ["Si", 0.3337, 0.0009, 0.5355], ["Si", 0.1667, 0.167, 0.5349], ["Si", 0.3331, 0.5004, 0.5354], ["Si", 0.4998, 0.8344, 0.5351], ["Si", 0.4998, 0.3344, 0.5358], ["Si", 0.6674, 0.6671, 0.5355], ["Si", 0.8335, 0.0009, 0.5355], ["Si", 0.6672, 0.1674, 0.5348], ["Si", 0.8339, 0.5016, 0.5356], ["Si", 0.9999, 0.8339, 0.5353], ["Si", 0.0, 0.3334, 0.5349], ["C", 0.1667, 0.5, 0.5215], ["C", 0.3333, 0.8333, 0.5215], ["C", 0.1667, 1.0, 0.5215], ["C", 0.3333, 0.3333, 0.5215], ["C", 0.5, 0.6667, 0.5215], ["C", 0.5, 0.1667, 0.5215], ["C", 0.6667, 0.5, 0.5215], ["C", 0.8333, 0.8333, 0.5215], ["C", 0.6667, 1.0, 0.5215], ["C", 0.8333, 0.3333, 0.5215], ["C", 0.0, 0.6667, 0.5215], ["C", 0.0, 0.1667, 0.5215], ["Si", 0.1667, 0.5, 0.4808], ["Si", 0.3333, 0.8333, 0.4808], ["Si", 0.1667, 1.0, 0.4808], ["Si", 0.3333, 0.3333, 0.4808], ["Si", 0.5, 0.6667, 0.4808], ["Si", 0.5, 0.1667, 0.4808], ["Si", 0.6667, 0.5, 0.4808], ["Si", 0.8333, 0.8333, 0.4808], ["Si", 0.6667, 1.0, 0.4808], ["Si", 0.8333, 0.3333, 0.4808], ["Si", 0.0, 0.6667, 0.4808], ["Si", 0.0, 0.1667, 0.4808], ["C", 0.1667, 0.6667, 0.4672], ["C", 0.3333, 0.0, 0.4672], ["C", 0.1667, 0.1667, 0.4672], ["C", 0.3333, 0.5, 0.4672], ["C", 0.5, 0.8333, 0.4672], ["C", 0.5, 0.3333, 0.4672], ["C", 0.6667, 0.6667, 0.4672], ["C", 0.8333, 0.0, 0.4672], ["C", 0.6667, 0.1667, 0.4672], ["C", 0.8333, 0.5, 0.4672], ["C", 0.0, 0.8333, 0.4672], ["C", 0.0, 0.3333, 0.4672], ["Si", 0.1667, 0.6667, 0.4267], ["Si", 0.3333, 0.0, 0.4267], ["Si", 0.1667, 0.1667, 0.4267], ["Si", 0.3333, 0.5, 0.4267], ["Si", 0.5, 0.8333, 0.4267], ["Si", 0.5, 0.3333, 0.4267], ["Si", 0.6667, 0.6667, 0.4267], ["Si", 0.8333, 0.0, 0.4267], ["Si", 0.6667, 0.1667, 0.4267], ["Si", 0.8333, 0.5, 0.4267], ["Si", 0.0, 0.8333, 0.4267], ["Si", 0.0, 0.3333, 0.4267], ["C", 1.0, 0.5, 0.4133], ["C", 0.1667, 0.8333, 0.4133], ["C", 0.0, 0.0, 0.4133], ["C", 0.1667, 0.3333, 0.4133], ["C", 0.3333, 0.6667, 0.4133], ["C", 0.3333, 0.1667, 0.4133], ["C", 0.5, 0.5, 0.4133], ["C", 0.6667, 0.8333, 0.4133], ["C", 0.5, 1.0, 0.4133], ["C", 0.6667, 0.3333, 0.4133], ["C", 0.8333, 0.6667, 0.4133], ["C", 0.8333, 0.1667, 0.4133], ["Si", 1.0, 0.5, 0.3725], ["Si", 0.1667, 0.8333, 0.3725], ["Si", 0.0, 0.0, 0.3725], ["Si", 0.1667, 0.3333, 0.3725], ["Si", 0.3333, 0.6667, 0.3725], ["Si", 0.3333, 0.1667, 0.3725], ["Si", 0.5, 0.5, 0.3725], ["Si", 0.6667, 0.8333, 0.3725], ["Si", 0.5, 1.0, 0.3725], ["Si", 0.6667, 0.3333, 0.3725], ["Si", 0.8333, 0.6667, 0.3725], ["Si", 0.8333, 0.1667, 0.3725], ["C", 0.1667, 0.6667, 0.359], ["C", 0.3333, 0.0, 0.359], ["C", 0.1667, 0.1667, 0.359], ["C", 0.3333, 0.5, 0.359], ["C", 0.5, 0.8333, 0.359], ["C", 0.5, 0.3333, 0.359], ["C", 0.6667, 0.6667, 0.359], ["C", 0.8333, 0.0, 0.359], ["C", 0.6667, 0.1667, 0.359], ["C", 0.8333, 0.5, 0.359], ["C", 0.0, 0.8333, 0.359], ["C", 0.0, 0.3333, 0.359], ["H", 0.1667, 0.6667, 0.336], ["H", 0.3333, 0.0, 0.336], ["H", 0.1667, 0.1667, 0.336], ["H", 0.3333, 0.5, 0.336], ["H", 0.5, 0.8333, 0.336], ["H", 0.5, 0.3333, 0.336], ["H", 0.6667, 0.6667, 0.336], ["H", 0.8333, 0.0, 0.336], ["H", 0.6667, 0.1667, 0.336], ["H", 0.8333, 0.5, 0.336], ["H", 0.0, 0.8333, 0.336], ["H", 0.0, 0.3333, 0.336], ["Si", 0.9995, 0.5011, 0.9999], ["Si", 0.1695, 0.8342, 0.9976], ["Si", 1.0, 0.0058, 0.0007], ["Si", 0.1722, 0.3439, 0.0014], ["Si", 0.3379, 0.6723, 0.0013], ["Si", 0.3288, 0.1704, 0.9992], ["Si", 0.4987, 0.5057, 0.999], ["Si", 0.6714, 0.8392, 0.9989], ["Si", 0.5033, 0.01, 0.0002], ["Si", 0.6688, 0.3344, 0.999], ["Si", 0.8347, 0.6653, 0.9984], ["Si", 0.831, 0.1665, 0.0004], ["C", 0.1674, 0.6692, 0.0131], ["C", 0.3315, 0.0028, 0.0126], ["C", 0.1663, 0.1722, 0.0143], ["C", 0.3368, 0.5063, 0.0152], ["C", 0.5045, 0.8413, 0.0131], ["C", 0.5007, 0.3365, 0.0117], ["C", 0.6689, 0.6697, 0.0122], ["C", 0.834, 0.002, 0.0145], ["C", 0.6682, 0.1718, 0.0146], ["C", 0.8328, 0.5005, 0.0137], ["C", 0.0021, 0.8357, 0.0116], ["C", 0.0004, 0.3353, 0.0133], ["Si", 0.1665, 0.6673, 0.0538], ["Si", 0.3324, 0.0001, 0.0535], ["Si", 0.1665, 0.1676, 0.0543], ["Si", 0.3341, 0.5009, 0.0547], ["Si", 0.5014, 0.8351, 0.0538], ["Si", 0.5003, 0.3339, 0.0532], ["Si", 0.6672, 0.6672, 0.0533], ["Si", 0.8332, 0.0001, 0.0543], ["Si", 0.667, 0.1678, 0.0544], ["Si", 0.8328, 0.4997, 0.0539], ["Si", 0.0005, 0.8334, 0.0532], ["Si", 0.9998, 0.3335, 0.0539], ["C", 0.1667, 0.5, 0.0675], ["C", 0.3333, 0.8333, 0.0675], ["C", 0.1667, 1.0, 0.0675], ["C", 0.3333, 0.3333, 0.0675], ["C", 0.5, 0.6667, 0.0675], ["C", 0.5, 0.1667, 0.0675], ["C", 0.6667, 0.5, 0.0675], ["C", 0.8333, 0.8333, 0.0675], ["C", 0.6667, 1.0, 0.0675], ["C", 0.8333, 0.3333, 0.0675], ["C", 0.0, 0.6667, 0.0675], ["C", 0.0, 0.1667, 0.0675], ["Si", 0.1667, 0.5, 0.1082], ["Si", 0.3333, 0.8333, 0.1082], ["Si", 0.1667, 1.0, 0.1082], ["Si", 0.3333, 0.3333, 0.1082], ["Si", 0.5, 0.6667, 0.1082], ["Si", 0.5, 0.1667, 0.1082], ["Si", 0.6667, 0.5, 0.1082], ["Si", 0.8333, 0.8333, 0.1082], ["Si", 0.6667, 1.0, 0.1082], ["Si", 0.8333, 0.3333, 0.1082], ["Si", 0.0, 0.6667, 0.1082], ["Si", 0.0, 0.1667, 0.1082], ["C", 0.1667, 0.6667, 0.1218], ["C", 0.3333, 0.0, 0.1218], ["C", 0.1667, 0.1667, 0.1218], ["C", 0.3333, 0.5, 0.1218], ["C", 0.5, 0.8333, 0.1218], ["C", 0.5, 0.3333, 0.1218], ["C", 0.6667, 0.6667, 0.1218], ["C", 0.8333, 0.0, 0.1218], ["C", 0.6667, 0.1667, 0.1218], ["C", 0.8333, 0.5, 0.1218], ["C", 0.0, 0.8333, 0.1218], ["C", 0.0, 0.3333, 0.1218], ["Si", 0.1667, 0.6667, 0.1624], ["Si", 0.3333, 0.0, 0.1624], ["Si", 0.1667, 0.1667, 0.1624], ["Si", 0.3333, 0.5, 0.1624], ["Si", 0.5, 0.8333, 0.1624], ["Si", 0.5, 0.3333, 0.1624], ["Si", 0.6667, 0.6667, 0.1624], ["Si", 0.8333, 0.0, 0.1624], ["Si", 0.6667, 0.1667, 0.1624], ["Si", 0.8333, 0.5, 0.1624], ["Si", 0.0, 0.8333, 0.1624], ["Si", 0.0, 0.3333, 0.1624], ["C", 1.0, 0.5, 0.1758], ["C", 0.1667, 0.8333, 0.1758], ["C", 0.0, 0.0, 0.1758], ["C", 0.1667, 0.3333, 0.1758], ["C", 0.3333, 0.6667, 0.1758], ["C", 0.3333, 0.1667, 0.1758], ["C", 0.5, 0.5, 0.1758], ["C", 0.6667, 0.8333, 0.1758], ["C", 0.5, 1.0, 0.1758], ["C", 0.6667, 0.3333, 0.1758], ["C", 0.8333, 0.6667, 0.1758], ["C", 0.8333, 0.1667, 0.1758], ["Si", 1.0, 0.5, 0.2165], ["Si", 0.1667, 0.8333, 0.2165], ["Si", 0.0, 0.0, 0.2165], ["Si", 0.1667, 0.3333, 0.2165], ["Si", 0.3333, 0.6667, 0.2165], ["Si", 0.3333, 0.1667, 0.2165], ["Si", 0.5, 0.5, 0.2165], ["Si", 0.6667, 0.8333, 0.2165], ["Si", 0.5, 1.0, 0.2165], ["Si", 0.6667, 0.3333, 0.2165], ["Si", 0.8333, 0.6667, 0.2165], ["Si", 0.8333, 0.1667, 0.2165], ["C", 0.1667, 0.6667, 0.23], ["C", 0.3333, 0.0, 0.23], ["C", 0.1667, 0.1667, 0.23], ["C", 0.3333, 0.5, 0.23], ["C", 0.5, 0.8333, 0.23], ["C", 0.5, 0.3333, 0.23], ["C", 0.6667, 0.6667, 0.23], ["C", 0.8333, 0.0, 0.23], ["C", 0.6667, 0.1667, 0.23], ["C", 0.8333, 0.5, 0.23], ["C", 0.0, 0.8333, 0.23], ["C", 0.0, 0.3333, 0.23], ["H", 0.1667, 0.6667, 0.253], ["H", 0.3333, 0.0, 0.253], ["H", 0.1667, 0.1667, 0.253], ["H", 0.3333, 0.5, 0.253], ["H", 0.5, 0.8333, 0.253], ["H", 0.5, 0.3333, 0.253], ["H", 0.6667, 0.6667, 0.253], ["H", 0.8333, 0.0, 0.253], ["H", 0.6667, 0.1667, 0.253], ["H", 0.8333, 0.5, 0.253], ["H", 0.0, 0.8333, 0.253], ["H", 0.0, 0.3333, 0.253], ["O", 0.3003, 0.172, 0.9648], ["O", 0.6049, 0.5693, 0.8589], ["O", 0.674, 0.3333, 0.6233], ["O", 0.0988, 0.97, 0.6722], ["Ta", 0.5829, 0.1509, 0.9311], ["O", 0.5003, 0.5362, 0.6246], ["O", 0.592, 0.5411, 0.6761], ["O", 0.2612, 0.4329, 0.8396], ["Ta", 0.3535, 0.5433, 0.9373], ["Ta", 0.169, 0.1526, 0.6531], ["Ta", 0.8996, 0.4071, 0.8765], ["O", 0.2345, 0.3646, 0.9155], ["O", 0.3204, 0.2776, 0.6792], ["Ge", 0.0948, 0.389, 0.7863], ["Ta", 0.0792, 0.1208, 0.7546], ["O", 0.6417, 0.3446, 0.8621], ["O", 0.3622, 0.3126, 0.8741], ["O", 0.9149, 0.9755, 0.7372], ["O", 0.9868, 0.5642, 0.9088], ["O", 0.5573, 0.2495, 0.6747], ["O", 0.7763, 0.8183, 0.6685], ["O", 0.6892, 0.8534, 0.9641], ["O", 0.9807, 0.1788, 0.9263], ["O", 0.5357, 0.6587, 0.8131], ["Ta", 0.0099, 0.3464, 0.6528], ["O", 0.1715, 0.0866, 0.9107], ["O", 0.334, 0.7557, 0.7302], ["O", 0.7817, 0.0015, 0.7852], ["O", 0.0262, 0.4987, 0.623], ["O", 0.1777, 0.8248, 0.9619], ["O", 0.7378, 0.4139, 0.8044], ["O", 0.2812, 0.453, 0.7837], ["Ta", 0.8465, 0.4997, 0.9378], ["O", 0.8361, 0.1928, 0.6244], ["O", 0.3434, 0.0382, 0.777], ["O", 0.3127, 0.84, 0.6758], ["O", 0.5246, 0.0374, 0.6237], ["O", 0.4808, 0.5153, 0.9644], ["O", 0.7265, 0.5375, 0.9127], ["Ta", 0.4775, 0.8934, 0.7044], ["O", 0.843, 0.3166, 0.6708], ["O", 0.1115, 0.0659, 0.7904], ["Ta", 0.7433, 0.6027, 0.7338], ["Ta", 0.2146, 0.9807, 0.811], ["O", 0.1138, 0.8313, 0.8976], ["O", 0.2863, 0.6618, 0.916], ["O", 0.0399, 0.1306, 0.8673], ["O", 0.6773, 0.7189, 0.7508], ["O", 0.666, 0.0353, 0.9163], ["O", 0.6331, 0.9362, 0.7302], ["O", 0.8402, 0.6436, 0.9639], ["O", 0.0148, 0.6636, 0.6672], ["O", 0.865, 0.7866, 0.8643], ["O", 0.6164, 0.029, 0.6763], ["Ta", 0.1498, 0.1827, 0.9409], ["O", 0.4611, 0.358, 0.8116], ["O", 0.3483, 0.6741, 0.9668], ["O", 0.8606, 0.5935, 0.7612], ["Ta", 0.1869, 0.3163, 0.8733], ["O", 0.0166, 0.0123, 0.6243], ["Ge", 0.7393, 0.9067, 0.7533], ["Ta", 0.7949, 0.1102, 0.8225], ["O", 0.6789, 0.3296, 0.9631], ["O", 0.7341, 0.9265, 0.8399], ["O", 0.8621, 0.696, 0.7033], ["O", 0.141, 0.8464, 0.736], ["O", 0.8697, 0.9149, 0.9103], ["O", 0.9343, 0.5344, 0.8445], ["O", 0.6462, 0.8294, 0.623], ["Ta", 0.8035, 0.0068, 0.9358], ["O", 0.9881, 0.4976, 0.9651], ["O", 0.4405, 0.0455, 0.7182], ["O", 0.8205, 0.2242, 0.8572], ["O", 0.5808, 0.4172, 0.7242], ["O", 0.777, 0.3141, 0.9138], ["O", 0.3976, 0.9738, 0.9166], ["Ta", 0.6572, 0.1847, 0.652], ["O", 0.1292, 0.9758, 0.8467], ["O", 0.1108, 0.7818, 0.8055], ["O", 0.312, 0.1721, 0.6243], ["O", 0.4914, 0.5666, 0.9099], ["Ge", 0.1385, 0.6752, 0.7305], ["O", 0.0381, 0.2032, 0.671], ["Ta", 0.0253, 0.9399, 0.8824], ["O", 0.3966, 0.0873, 0.8306], ["Ta", 0.7153, 0.7367, 0.8365], ["O", 0.1656, 0.8192, 0.6232], ["O", 0.2368, 0.1408, 0.7342], ["O", 0.3277, 0.6824, 0.6235], ["Ge", 0.5041, 0.3651, 0.6887], ["O", 0.8506, 0.6979, 0.626], ["Ta", 0.2322, 0.8041, 0.9234], ["Ta", 0.553, 0.4394, 0.8911], ["O", 0.4825, 0.734, 0.6802], ["O", 0.0413, 0.5168, 0.7866], ["Ta", 0.57, 0.2716, 0.8257], ["O", 0.0555, 0.2832, 0.754], ["O", 0.0752, 0.416, 0.8781], ["O", 0.9861, 0.2523, 0.8106], ["O", 0.5087, 0.0407, 0.966], ["Ge", 0.3959, 0.4808, 0.8134], ["Ta", 0.196, 0.6968, 0.6514], ["Ta", 0.9358, 0.7867, 0.6639], ["O", 0.1568, 0.515, 0.67], ["Ge", 0.2999, 0.0119, 0.7409], ["O", 0.6487, 0.1445, 0.8119], ["Ta", 0.9204, 0.5866, 0.8044], ["Ta", 0.5866, 0.6927, 0.6547], ["O", 0.1507, 0.3137, 0.624], ["O", 0.8267, 0.7068, 0.8096], ["O", 0.1927, 0.3645, 0.9662], ["O", 0.5098, 0.2614, 0.9144], ["O", 0.8099, 0.1477, 0.9664], ["O", 0.9992, 0.0248, 0.9656]]}, "structure_after_r2scan": {"lattice_angstrom": [[9.228, 5.328, 0.0], [-9.228, 5.328, 0.0], [0.0, 0.0, 46.525]], "sites_fractional": [["Si", 0.0042, 0.4993, 0.5888], ["Si", 0.1671, 0.8316, 0.5895], ["Si", 0.0027, 0.001, 0.59], ["Si", 0.1658, 0.33, 0.5892], ["Si", 0.3338, 0.669, 0.5888], ["Si", 0.332, 0.1679, 0.5901], ["Si", 0.5013, 0.5049, 0.5903], ["Si", 0.6652, 0.8332, 0.5893], ["Si", 0.5045, 0.0048, 0.5895], ["Si", 0.6687, 0.3339, 0.5901], ["Si", 0.8369, 0.6712, 0.5911], ["Si", 0.8337, 0.1693, 0.5893], ["C", 0.1665, 0.6662, 0.5746], ["C", 0.3335, 0.0005, 0.5765], ["C", 0.1663, 0.1657, 0.5749], ["C", 0.3316, 0.4992, 0.576], ["C", 0.4998, 0.8348, 0.5753], ["C", 0.4999, 0.3347, 0.5768], ["C", 0.6688, 0.6672, 0.5757], ["C", 0.8335, 0.0002, 0.5766], ["C", 0.6682, 0.1681, 0.5746], ["C", 0.8354, 0.5022, 0.5769], ["C", 0.0009, 0.8338, 0.5759], ["C", 0.0004, 0.3317, 0.575], ["Si", 0.167, 0.667, 0.5348], ["Si", 0.3337, 0.0005, 0.5356], ["Si", 0.1669, 0.1667, 0.535], ["Si", 0.3332, 0.4999, 0.5354], ["Si", 0.5003, 0.8342, 0.5351], ["Si", 0.5003, 0.334, 0.5358], ["Si", 0.6678, 0.667, 0.5354], ["Si", 0.8338, 0.0005, 0.5356], ["Si", 0.6675, 0.1674, 0.5349], ["Si", 0.8341, 0.5011, 0.5358], ["Si", 0.0004, 0.8337, 0.5355], ["Si", 0.0004, 0.3332, 0.5349], ["C", 0.1667, 0.5, 0.5215], ["C", 0.3333, 0.8333, 0.5215], ["C", 0.1667, 1.0, 0.5215], ["C", 0.3333, 0.3333, 0.5215], ["C", 0.5, 0.6667, 0.5215], ["C", 0.5, 0.1667, 0.5215], ["C", 0.6667, 0.5, 0.5215], ["C", 0.8333, 0.8333, 0.5215], ["C", 0.6667, 1.0, 0.5215], ["C", 0.8333, 0.3333, 0.5215], ["C", 0.0, 0.6667, 0.5215], ["C", 0.0, 0.1667, 0.5215], ["Si", 0.1667, 0.5, 0.4808], ["Si", 0.3333, 0.8333, 0.4808], ["Si", 0.1667, 1.0, 0.4808], ["Si", 0.3333, 0.3333, 0.4808], ["Si", 0.5, 0.6667, 0.4808], ["Si", 0.5, 0.1667, 0.4808], ["Si", 0.6667, 0.5, 0.4808], ["Si", 0.8333, 0.8333, 0.4808], ["Si", 0.6667, 1.0, 0.4808], ["Si", 0.8333, 0.3333, 0.4808], ["Si", 0.0, 0.6667, 0.4808], ["Si", 0.0, 0.1667, 0.4808], ["C", 0.1667, 0.6667, 0.4672], ["C", 0.3333, 0.0, 0.4672], ["C", 0.1667, 0.1667, 0.4672], ["C", 0.3333, 0.5, 0.4672], ["C", 0.5, 0.8333, 0.4672], ["C", 0.5, 0.3333, 0.4672], ["C", 0.6667, 0.6667, 0.4672], ["C", 0.8333, 0.0, 0.4672], ["C", 0.6667, 0.1667, 0.4672], ["C", 0.8333, 0.5, 0.4672], ["C", 0.0, 0.8333, 0.4672], ["C", 0.0, 0.3333, 0.4672], ["Si", 0.1667, 0.6667, 0.4267], ["Si", 0.3333, 0.0, 0.4267], ["Si", 0.1667, 0.1667, 0.4267], ["Si", 0.3333, 0.5, 0.4267], ["Si", 0.5, 0.8333, 0.4267], ["Si", 0.5, 0.3333, 0.4267], ["Si", 0.6667, 0.6667, 0.4267], ["Si", 0.8333, 0.0, 0.4267], ["Si", 0.6667, 0.1667, 0.4267], ["Si", 0.8333, 0.5, 0.4267], ["Si", 0.0, 0.8333, 0.4267], ["Si", 0.0, 0.3333, 0.4267], ["C", 1.0, 0.5, 0.4133], ["C", 0.1667, 0.8333, 0.4133], ["C", 0.0, 0.0, 0.4133], ["C", 0.1667, 0.3333, 0.4133], ["C", 0.3333, 0.6667, 0.4133], ["C", 0.3333, 0.1667, 0.4133], ["C", 0.5, 0.5, 0.4133], ["C", 0.6667, 0.8333, 0.4133], ["C", 0.5, 1.0, 0.4133], ["C", 0.6667, 0.3333, 0.4133], ["C", 0.8333, 0.6667, 0.4133], ["C", 0.8333, 0.1667, 0.4133], ["Si", 1.0, 0.5, 0.3725], ["Si", 0.1667, 0.8333, 0.3725], ["Si", 0.0, 0.0, 0.3725], ["Si", 0.1667, 0.3333, 0.3725], ["Si", 0.3333, 0.6667, 0.3725], ["Si", 0.3333, 0.1667, 0.3725], ["Si", 0.5, 0.5, 0.3725], ["Si", 0.6667, 0.8333, 0.3725], ["Si", 0.5, 1.0, 0.3725], ["Si", 0.6667, 0.3333, 0.3725], ["Si", 0.8333, 0.6667, 0.3725], ["Si", 0.8333, 0.1667, 0.3725], ["C", 0.1667, 0.6667, 0.359], ["C", 0.3333, 0.0, 0.359], ["C", 0.1667, 0.1667, 0.359], ["C", 0.3333, 0.5, 0.359], ["C", 0.5, 0.8333, 0.359], ["C", 0.5, 0.3333, 0.359], ["C", 0.6667, 0.6667, 0.359], ["C", 0.8333, 0.0, 0.359], ["C", 0.6667, 0.1667, 0.359], ["C", 0.8333, 0.5, 0.359], ["C", 0.0, 0.8333, 0.359], ["C", 0.0, 0.3333, 0.359], ["H", 0.1667, 0.6667, 0.336], ["H", 0.3333, 0.0, 0.336], ["H", 0.1667, 0.1667, 0.336], ["H", 0.3333, 0.5, 0.336], ["H", 0.5, 0.8333, 0.336], ["H", 0.5, 0.3333, 0.336], ["H", 0.6667, 0.6667, 0.336], ["H", 0.8333, 0.0, 0.336], ["H", 0.6667, 0.1667, 0.336], ["H", 0.8333, 0.5, 0.336], ["H", 0.0, 0.8333, 0.336], ["H", 0.0, 0.3333, 0.336], ["Si", 0.9992, 0.4981, 0.9995], ["Si", 0.1691, 0.8307, 0.9982], ["Si", 0.9978, 0.0006, 0.0008], ["Si", 0.1701, 0.3388, 0.0009], ["Si", 0.3356, 0.6676, 0.0004], ["Si", 0.3272, 0.1652, 0.9992], ["Si", 0.4975, 0.5018, 0.9989], ["Si", 0.6696, 0.834, 0.9992], ["Si", 0.5012, 0.0048, 0.0008], ["Si", 0.6675, 0.3299, 0.999], ["Si", 0.8335, 0.6605, 0.9978], ["Si", 0.8285, 0.1613, 0.9998], ["C", 0.1661, 0.6649, 0.0132], ["C", 0.3302, 0.999, 0.0131], ["C", 0.1642, 0.1675, 0.0142], ["C", 0.3343, 0.5018, 0.0148], ["C", 0.5018, 0.8355, 0.0129], ["C", 0.4987, 0.3321, 0.0115], ["C", 0.6675, 0.6649, 0.0122], ["C", 0.832, 0.9978, 0.0145], ["C", 0.6666, 0.1672, 0.0146], ["C", 0.8316, 0.4962, 0.0136], ["C", 0.0, 0.8311, 0.0115], ["C", 0.998, 0.3306, 0.0128], ["Si", 0.1667, 0.6666, 0.0537], ["Si", 0.3326, 0.9999, 0.0536], ["Si", 0.1665, 0.1672, 0.0542], ["Si", 0.3339, 0.5007, 0.0544], ["Si", 0.501, 0.8342, 0.0537], ["Si", 0.5002, 0.3334, 0.0531], ["Si", 0.6674, 0.6666, 0.0532], ["Si", 0.8332, 1.0, 0.0542], ["Si", 0.6673, 0.1675, 0.0543], ["Si", 0.833, 0.4994, 0.0537], ["Si", 0.0002, 0.8328, 0.0531], ["Si", 0.9997, 0.333, 0.0536], ["C", 0.1667, 0.5, 0.0675], ["C", 0.3333, 0.8333, 0.0675], ["C", 0.1667, 1.0, 0.0675], ["C", 0.3333, 0.3333, 0.0675], ["C", 0.5, 0.6667, 0.0675], ["C", 0.5, 0.1667, 0.0675], ["C", 0.6667, 0.5, 0.0675], ["C", 0.8333, 0.8333, 0.0675], ["C", 0.6667, 1.0, 0.0675], ["C", 0.8333, 0.3333, 0.0675], ["C", 0.0, 0.6667, 0.0675], ["C", 0.0, 0.1667, 0.0675], ["Si", 0.1667, 0.5, 0.1082], ["Si", 0.3333, 0.8333, 0.1082], ["Si", 0.1667, 1.0, 0.1082], ["Si", 0.3333, 0.3333, 0.1082], ["Si", 0.5, 0.6667, 0.1082], ["Si", 0.5, 0.1667, 0.1082], ["Si", 0.6667, 0.5, 0.1082], ["Si", 0.8333, 0.8333, 0.1082], ["Si", 0.6667, 1.0, 0.1082], ["Si", 0.8333, 0.3333, 0.1082], ["Si", 0.0, 0.6667, 0.1082], ["Si", 0.0, 0.1667, 0.1082], ["C", 0.1667, 0.6667, 0.1218], ["C", 0.3333, 0.0, 0.1218], ["C", 0.1667, 0.1667, 0.1218], ["C", 0.3333, 0.5, 0.1218], ["C", 0.5, 0.8333, 0.1218], ["C", 0.5, 0.3333, 0.1218], ["C", 0.6667, 0.6667, 0.1218], ["C", 0.8333, 0.0, 0.1218], ["C", 0.6667, 0.1667, 0.1218], ["C", 0.8333, 0.5, 0.1218], ["C", 0.0, 0.8333, 0.1218], ["C", 0.0, 0.3333, 0.1218], ["Si", 0.1667, 0.6667, 0.1624], ["Si", 0.3333, 0.0, 0.1624], ["Si", 0.1667, 0.1667, 0.1624], ["Si", 0.3333, 0.5, 0.1624], ["Si", 0.5, 0.8333, 0.1624], ["Si", 0.5, 0.3333, 0.1624], ["Si", 0.6667, 0.6667, 0.1624], ["Si", 0.8333, 0.0, 0.1624], ["Si", 0.6667, 0.1667, 0.1624], ["Si", 0.8333, 0.5, 0.1624], ["Si", 0.0, 0.8333, 0.1624], ["Si", 0.0, 0.3333, 0.1624], ["C", 1.0, 0.5, 0.1758], ["C", 0.1667, 0.8333, 0.1758], ["C", 0.0, 0.0, 0.1758], ["C", 0.1667, 0.3333, 0.1758], ["C", 0.3333, 0.6667, 0.1758], ["C", 0.3333, 0.1667, 0.1758], ["C", 0.5, 0.5, 0.1758], ["C", 0.6667, 0.8333, 0.1758], ["C", 0.5, 1.0, 0.1758], ["C", 0.6667, 0.3333, 0.1758], ["C", 0.8333, 0.6667, 0.1758], ["C", 0.8333, 0.1667, 0.1758], ["Si", 1.0, 0.5, 0.2165], ["Si", 0.1667, 0.8333, 0.2165], ["Si", 0.0, 0.0, 0.2165], ["Si", 0.1667, 0.3333, 0.2165], ["Si", 0.3333, 0.6667, 0.2165], ["Si", 0.3333, 0.1667, 0.2165], ["Si", 0.5, 0.5, 0.2165], ["Si", 0.6667, 0.8333, 0.2165], ["Si", 0.5, 1.0, 0.2165], ["Si", 0.6667, 0.3333, 0.2165], ["Si", 0.8333, 0.6667, 0.2165], ["Si", 0.8333, 0.1667, 0.2165], ["C", 0.1667, 0.6667, 0.23], ["C", 0.3333, 0.0, 0.23], ["C", 0.1667, 0.1667, 0.23], ["C", 0.3333, 0.5, 0.23], ["C", 0.5, 0.8333, 0.23], ["C", 0.5, 0.3333, 0.23], ["C", 0.6667, 0.6667, 0.23], ["C", 0.8333, 0.0, 0.23], ["C", 0.6667, 0.1667, 0.23], ["C", 0.8333, 0.5, 0.23], ["C", 0.0, 0.8333, 0.23], ["C", 0.0, 0.3333, 0.23], ["H", 0.1667, 0.6667, 0.253], ["H", 0.3333, 0.0, 0.253], ["H", 0.1667, 0.1667, 0.253], ["H", 0.3333, 0.5, 0.253], ["H", 0.5, 0.8333, 0.253], ["H", 0.5, 0.3333, 0.253], ["H", 0.6667, 0.6667, 0.253], ["H", 0.8333, 0.0, 0.253], ["H", 0.6667, 0.1667, 0.253], ["H", 0.8333, 0.5, 0.253], ["H", 0.0, 0.8333, 0.253], ["H", 0.0, 0.3333, 0.253], ["O", 0.2958, 0.1602, 0.9648], ["O", 0.5989, 0.5354, 0.8583], ["O", 0.6716, 0.3217, 0.6242], ["O", 0.1015, 0.9614, 0.6728], ["Ta", 0.5827, 0.1324, 0.9315], ["O", 0.4998, 0.5251, 0.6245], ["O", 0.599, 0.5228, 0.6752], ["O", 0.2496, 0.3927, 0.8402], ["Ta", 0.3482, 0.527, 0.9366], ["Ta", 0.168, 0.1433, 0.6536], ["Ta", 0.8917, 0.3755, 0.8764], ["O", 0.2314, 0.3455, 0.9154], ["O", 0.3181, 0.2657, 0.6803], ["Ge", 0.0807, 0.3435, 0.7867], ["Ta", 0.0748, 0.0798, 0.7564], ["O", 0.6314, 0.3095, 0.8626], ["O", 0.3535, 0.2818, 0.8751], ["O", 0.9111, 0.9297, 0.7401], ["O", 0.9742, 0.5363, 0.9072], ["O", 0.544, 0.2205, 0.6746], ["O", 0.7805, 0.8074, 0.6702], ["O", 0.685, 0.8423, 0.9644], ["O", 0.9752, 0.1629, 0.9254], ["O", 0.5245, 0.6145, 0.8126], ["Ta", 0.007, 0.3356, 0.653], ["O", 0.1615, 0.0727, 0.9094], ["O", 0.3387, 0.7234, 0.7293], ["O", 0.7688, 0.9531, 0.7873], ["O", 0.0251, 0.4919, 0.6235], ["O", 0.1797, 0.8199, 0.963], ["O", 0.7247, 0.3779, 0.8042], ["O", 0.2667, 0.403, 0.7842], ["Ta", 0.8413, 0.4848, 0.9375], ["O", 0.8356, 0.1849, 0.6245], ["O", 0.3389, 0.9978, 0.7784], ["O", 0.3151, 0.8223, 0.6766], ["O", 0.5229, 0.0245, 0.6239], ["O", 0.4782, 0.5086, 0.9644], ["O", 0.7159, 0.5152, 0.913], ["Ta", 0.4845, 0.8717, 0.704], ["O", 0.8396, 0.3041, 0.6714], ["O", 0.1062, 0.025, 0.7923], ["Ta", 0.7454, 0.5763, 0.7329], ["Ta", 0.2092, 0.9386, 0.8125], ["O", 0.1042, 0.8099, 0.902], ["O", 0.2789, 0.6392, 0.9149], ["O", 0.0255, 0.0917, 0.8652], ["O", 0.6688, 0.6799, 0.7514], ["O", 0.661, 0.014, 0.916], ["O", 0.6368, 0.9054, 0.73], ["O", 0.8376, 0.6335, 0.9635], ["O", 0.0145, 0.6524, 0.668], ["O", 0.8532, 0.7563, 0.8648], ["O", 0.6185, 0.012, 0.6765], ["Ta", 0.1461, 0.1681, 0.9406], ["O", 0.444, 0.311, 0.8128], ["O", 0.3406, 0.6648, 0.9657], ["O", 0.8607, 0.5626, 0.7607], ["Ta", 0.1737, 0.2769, 0.8737], ["O", 0.0146, 0.0034, 0.6249], ["Ge", 0.733, 0.8677, 0.7546], ["Ta", 0.7833, 0.0709, 0.8244], ["O", 0.6786, 0.3207, 0.9633], ["O", 0.7137, 0.8855, 0.8418], ["O", 0.8646, 0.6828, 0.7035], ["O", 0.1423, 0.8108, 0.7365], ["O", 0.863, 0.8917, 0.9112], ["O", 0.9243, 0.4953, 0.8438], ["O", 0.6498, 0.8211, 0.6236], ["Ta", 0.8009, 0.9899, 0.9355], ["O", 0.9902, 0.4942, 0.9647], ["O", 0.4443, 0.0164, 0.7203], ["O", 0.8071, 0.1865, 0.8584], ["O", 0.5821, 0.3918, 0.7231], ["O", 0.7723, 0.2932, 0.9148], ["O", 0.3957, 0.9517, 0.9174], ["Ta", 0.6552, 0.1686, 0.6521], ["O", 0.125, 0.9333, 0.8486], ["O", 0.1029, 0.7404, 0.8061], ["O", 0.312, 0.1664, 0.6248], ["O", 0.4827, 0.5413, 0.909], ["Ge", 0.1464, 0.6456, 0.73], ["O", 0.0359, 0.193, 0.6713], ["Ta", 0.014, 0.9079, 0.8828], ["O", 0.3907, 0.0457, 0.8325], ["Ta", 0.7056, 0.7025, 0.8356], ["O", 0.1598, 0.8114, 0.6241], ["O", 0.2338, 0.1037, 0.7357], ["O", 0.3266, 0.6758, 0.6235], ["Ge", 0.5035, 0.3471, 0.6881], ["O", 0.8428, 0.6862, 0.6264], ["Ta", 0.2322, 0.7852, 0.9255], ["Ta", 0.5438, 0.4117, 0.891], ["O", 0.4848, 0.713, 0.6794], ["O", 0.0295, 0.4728, 0.7866], ["Ta", 0.5611, 0.2324, 0.8263], ["O", 0.0401, 0.2355, 0.7549], ["O", 0.0647, 0.3786, 0.8785], ["O", 0.974, 0.2105, 0.8117], ["O", 0.5031, 0.0296, 0.9666], ["Ge", 0.3833, 0.4371, 0.8137], ["Ta", 0.1949, 0.6851, 0.6515], ["Ta", 0.9395, 0.7776, 0.6636], ["O", 0.1547, 0.5036, 0.6704], ["Ge", 0.2996, 0.9784, 0.7422], ["O", 0.6405, 0.1066, 0.8124], ["Ta", 0.9098, 0.5485, 0.8032], ["Ta", 0.5955, 0.6791, 0.6544], ["O", 0.1488, 0.3066, 0.6244], ["O", 0.8219, 0.6729, 0.8098], ["O", 0.1892, 0.3535, 0.9656], ["O", 0.5043, 0.2381, 0.9153], ["O", 0.8025, 0.1356, 0.9658], ["O", 0.9932, 0.0148, 0.9656]]}, "definitions": "The barrier for holes is the channel's valence edge less the insulator's, and that for electrons is the insulator's conduction edge less the channel's. By our own rule, the glass's valence edge passes over one filled level for every 20 anions, which in oxides usually puts it 0.2 to 0.7 eV under the highest, and with nitrogen can put it further. Its conduction edge passes over up to as many empty levels that are spread over fewer than ten atoms.", "run_times": ["r²SCAN and HSE06 on the channel's crystal (8 atoms): 8 s on 16 vCPUs (Intel Xeon).", "melt, quench and vibrations of the glass with PET-MAD, 6 runs (102 atoms): 1,553 to 2,145 s each on 4 vCPUs (AMD EPYC).", "r²SCAN relaxation of the glass in the DFT code, 6 runs (102 atoms): 282 to 823 s each on 16 vCPUs (Intel Xeon).", "levels of the glass in the DFT code, once with HSE06 and twice with dielectric-dependent PBE0, 6 runs (102 atoms): 458 to 1,643 s each on 16 vCPUs (Intel Xeon).", "melt and quench of the insulator on the channel with PET-MAD, 10 runs (282 atoms): 891 to 1,731 s each on 16 vCPUs (AMD EPYC, Intel Xeon).", "r²SCAN relaxation of the stack in the DFT code, 10 runs (378 atoms): 292 to 641 s each on 16 vCPUs (Intel Xeon)."]}